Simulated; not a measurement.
{"formula": "La2CuZn", "space_group": "P4/mmm", "property": "Bader charges", "method": {"name": "r²SCAN, with Bader's analysis of the density", "program": "our DFT code", "known_error": "In our tests on over 100 crystals, our DFT code's and VASP's mean charges of an element differed by 0.01 e in the median, and by about 0.3 e at most, in perchlorates, where our DFT code's match a calculation with all the electrons."}, "notes": ["A Bader charge is not an oxidation state: in a salt it's usually smaller, and in an alloy it also counts how the atoms share the space.", "Our own script averages the atoms' charges, and gives any maximum of the density on a bond between two like atoms of a non-metal or metalloid to those atoms.", "Electrons between the atoms, as in an electride, count as an atom's unless the density has a maximum there."], "caution": "The crystal's structure or ground state is in some doubt; see the notes after the results.", "values": {"mean_charges_e": {"La": 1.17, "Cu": -1.21, "Zn": -1.13}, "mean_basin_volumes_Å3": {"La": 25.0, "Cu": 25.6, "Zn": 26.1}}, "structure": {"cell": {"a": 5.233, "c": 3.715}, "sites": [["La", "2e", 0, 0.5, 0.5], ["Cu", "1a", 0, 0, 0], ["Zn", "1c", 0.5, 0.5, 0]], "relaxed_in": "r²SCAN", "starting_structure": "a calculated one from the Alexandria database"}, "ground_state": {"method": "r²SCAN", "program": "our DFT code", "energy_above_hull_meV_per_atom": 43, "magnetic_order": "none"}, "notes_on_the_results": {"notes": ["The remaining notes are on the crystal's structure and ground state.", "Another structure of this formula, one built by analogy with a form of Tb₂CuZn, in space group P4/mmm too but with its atoms arranged differently, lies 12 meV per atom below the crystal."]}, "run_times": {"this_property": ["Our DFT code, r²SCAN single point with Bader charges (4 atoms, 1,944 k-points): 24 s on 4 vCPUs (Intel Xeon)."]}}